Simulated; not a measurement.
{"material": "amorphous Ge₀.₈Mg₀.₂O₁.₈ on 4H-SiC", "family": "amorphous insulators on GaN and silicon carbide", "design": {"channel": "4H-SiC", "host": "Ge", "guest": "Mg", "share": 0.2, "nitrogen": 0}, "what": "one periodic stack of amorphous Ge₀.₈Mg₀.₂O₁.₈ and 4H-SiC(0001), with two interfaces", "formula": "Mg8C120Ge32H24O84Si120", "method": "Quenched from the melt with the learned potential PET-MAD, and partly relaxed in r²SCAN with the channel's inner planes held. The barriers use this stack's line-up, HSE06 edges for the channel, and dielectric-dependent PBE0 edges for the vibrating glass. The channel is two mirrored halves, whose backs are capped with hydrogen and face each other across a gap.", "check_against_measurements": {"summary": "Barriers for holes were compared with 18 photoemission values from three groups, mostly of simple oxides on GaN. A change of insulator within one group's values was 0.63 eV off, against 1.03 eV for predicting no change, but among the metal oxides alone it was hardly better than predicting no change. Barriers for electrons failed the same check (1.6 eV off, no better than no change), and oxynitrides, the interface's own dipole and the other properties are unchecked.", "properties": {"barrier for holes": {"bar": "missed, with an error in a change of 0.63 eV, where 0.5 was allowed and predicting no change gives 1.03", "least_change_taken_as_resolved": "0.65 eV"}}, "failed": {"barrier for electrons": "an error in a change of 1.63 eV, against a bar of 0.50 and 1.60 for predicting no change"}}, "known_limit": "Against 12 measured cases on GaN and SiC, ten of this method's conduction edges were within about 0.8 eV, as often high as low. MgO's was about 3 eV too low, and that of an oxide of Al and Ti 1.5 eV too high. So a change in the barrier for electrons between insulators was no better than predicting none.", "caveats": ["By our own rule, a cell is partly crystallised if its cations' strongest Bragg peak is over half a perfect crystal's. Glassy ones have 0.15 to 0.4 of it, and some lie between.", "The hybrid's gaps of these glasses can miss those of real films by about 2 eV either way. Silica's is 9.9 eV against a measured 8.9 (Afanas'ev and Stesmans, 2000), and MgO's barriers on GaN are 2.3 eV for holes and 0.1 for electrons, against a measured 1.2 and 2.8 (Supardan and colleagues, 2019)."], "quench_ps": 13.8, "partly_crystallised": false, "strongest_bragg_peak_of_the_cations": 0.209, "barriers_ev": {"electrons": 0.218, "holes": 2.732}, "r2scan_gap_at_one_k_point_ev": 2.508, "largest_force_left_ev_angstrom": 0.182, "structure_from_learned_potential": {"lattice_angstrom": [[9.228, 5.328, 0.0], [-9.228, 5.328, 0.0], [0.0, 0.0, 45.992]], "sites_fractional": [["Si", 0.0075, 0.507, 0.5961], ["Si", 0.1727, 0.8408, 0.5938], ["Si", 0.0093, 0.0115, 0.5965], ["Si", 0.169, 0.3407, 0.594], ["Si", 0.3374, 0.6749, 0.5934], ["Si", 0.3361, 0.1768, 0.5952], ["Si", 0.5014, 0.5106, 0.5965], ["Si", 0.6668, 0.8407, 0.5974], ["Si", 0.5062, 0.0037, 0.5976], ["Si", 0.662, 0.3371, 0.597], ["Si", 0.8403, 0.6742, 0.5966], ["Si", 0.8337, 0.1775, 0.598], ["C", 0.1688, 0.6721, 0.5809], ["C", 0.3401, 0.0088, 0.5829], ["C", 0.1707, 0.1747, 0.5812], ["C", 0.3361, 0.5067, 0.5809], ["C", 0.5036, 0.8396, 0.5815], ["C", 0.5013, 0.3426, 0.5822], ["C", 0.6722, 0.6747, 0.5837], ["C", 0.8371, 0.0085, 0.5847], ["C", 0.6673, 0.1727, 0.583], ["C", 0.8359, 0.5034, 0.5842], ["C", 0.0038, 0.8408, 0.5821], ["C", 0.0005, 0.3387, 0.5821], ["Si", 0.1665, 0.667, 0.5405], ["Si", 0.3352, 0.0017, 0.5414], ["Si", 0.1672, 0.1678, 0.5407], ["Si", 0.3341, 0.5009, 0.5406], ["Si", 0.5009, 0.8347, 0.541], ["Si", 0.5001, 0.335, 0.5412], ["Si", 0.6677, 0.6682, 0.5419], ["Si", 0.8338, 0.0017, 0.5423], ["Si", 0.6667, 0.1675, 0.5418], ["Si", 0.8336, 0.5001, 0.5419], ["Si", 0.0, 0.8345, 0.5412], ["Si", 0.9993, 0.3339, 0.5412], ["C", 0.1667, 0.5, 0.5275], ["C", 0.3333, 0.8333, 0.5275], ["C", 0.1667, 1.0, 0.5275], ["C", 0.3333, 0.3333, 0.5275], ["C", 0.5, 0.6667, 0.5275], ["C", 0.5, 0.1667, 0.5275], ["C", 0.6667, 0.5, 0.5275], ["C", 0.8333, 0.8333, 0.5275], ["C", 0.6667, 1.0, 0.5275], ["C", 0.8333, 0.3333, 0.5275], ["C", 0.0, 0.6667, 0.5275], ["C", 0.0, 0.1667, 0.5275], ["Si", 0.1667, 0.5, 0.4864], ["Si", 0.3333, 0.8333, 0.4864], ["Si", 0.1667, 1.0, 0.4864], ["Si", 0.3333, 0.3333, 0.4864], ["Si", 0.5, 0.6667, 0.4864], ["Si", 0.5, 0.1667, 0.4864], ["Si", 0.6667, 0.5, 0.4864], ["Si", 0.8333, 0.8333, 0.4864], ["Si", 0.6667, 1.0, 0.4864], ["Si", 0.8333, 0.3333, 0.4864], ["Si", 0.0, 0.6667, 0.4864], ["Si", 0.0, 0.1667, 0.4864], ["C", 0.1667, 0.6667, 0.4726], ["C", 0.3333, 0.0, 0.4726], ["C", 0.1667, 0.1667, 0.4726], ["C", 0.3333, 0.5, 0.4726], ["C", 0.5, 0.8333, 0.4726], ["C", 0.5, 0.3333, 0.4726], ["C", 0.6667, 0.6667, 0.4726], ["C", 0.8333, 0.0, 0.4726], ["C", 0.6667, 0.1667, 0.4726], ["C", 0.8333, 0.5, 0.4726], ["C", 0.0, 0.8333, 0.4726], ["C", 0.0, 0.3333, 0.4726], ["Si", 0.1667, 0.6667, 0.4316], ["Si", 0.3333, 0.0, 0.4316], ["Si", 0.1667, 0.1667, 0.4316], ["Si", 0.3333, 0.5, 0.4316], ["Si", 0.5, 0.8333, 0.4316], ["Si", 0.5, 0.3333, 0.4316], ["Si", 0.6667, 0.6667, 0.4316], ["Si", 0.8333, 0.0, 0.4316], ["Si", 0.6667, 0.1667, 0.4316], ["Si", 0.8333, 0.5, 0.4316], ["Si", 0.0, 0.8333, 0.4316], ["Si", 0.0, 0.3333, 0.4316], ["C", 1.0, 0.5, 0.418], ["C", 0.1667, 0.8333, 0.418], ["C", 0.0, 0.0, 0.418], ["C", 0.1667, 0.3333, 0.418], ["C", 0.3333, 0.6667, 0.418], ["C", 0.3333, 0.1667, 0.418], ["C", 0.5, 0.5, 0.418], ["C", 0.6667, 0.8333, 0.418], ["C", 0.5, 1.0, 0.418], ["C", 0.6667, 0.3333, 0.418], ["C", 0.8333, 0.6667, 0.418], ["C", 0.8333, 0.1667, 0.418], ["Si", 1.0, 0.5, 0.3769], ["Si", 0.1667, 0.8333, 0.3769], ["Si", 0.0, 0.0, 0.3769], ["Si", 0.1667, 0.3333, 0.3769], ["Si", 0.3333, 0.6667, 0.3769], ["Si", 0.3333, 0.1667, 0.3769], ["Si", 0.5, 0.5, 0.3769], ["Si", 0.6667, 0.8333, 0.3769], ["Si", 0.5, 1.0, 0.3769], ["Si", 0.6667, 0.3333, 0.3769], ["Si", 0.8333, 0.6667, 0.3769], ["Si", 0.8333, 0.1667, 0.3769], ["C", 0.1667, 0.6667, 0.3632], ["C", 0.3333, 0.0, 0.3632], ["C", 0.1667, 0.1667, 0.3632], ["C", 0.3333, 0.5, 0.3632], ["C", 0.5, 0.8333, 0.3632], ["C", 0.5, 0.3333, 0.3632], ["C", 0.6667, 0.6667, 0.3632], ["C", 0.8333, 0.0, 0.3632], ["C", 0.6667, 0.1667, 0.3632], ["C", 0.8333, 0.5, 0.3632], ["C", 0.0, 0.8333, 0.3632], ["C", 0.0, 0.3333, 0.3632], ["H", 0.1667, 0.6667, 0.3399], ["H", 0.3333, 0.0, 0.3399], ["H", 0.1667, 0.1667, 0.3399], ["H", 0.3333, 0.5, 0.3399], ["H", 0.5, 0.8333, 0.3399], ["H", 0.5, 0.3333, 0.3399], ["H", 0.6667, 0.6667, 0.3399], ["H", 0.8333, 0.0, 0.3399], ["H", 0.6667, 0.1667, 0.3399], ["H", 0.8333, 0.5, 0.3399], ["H", 0.0, 0.8333, 0.3399], ["H", 0.0, 0.3333, 0.3399], ["Si", 0.9958, 0.4995, 0.0014], ["Si", 0.1577, 0.8208, 0.9956], ["Si", 0.0036, 0.0032, 0.9993], ["Si", 0.1643, 0.3325, 0.0009], ["Si", 0.3325, 0.6638, 1.0], ["Si", 0.3354, 0.1735, 0.9995], ["Si", 0.4977, 0.5046, 0.0012], ["Si", 0.6668, 0.8383, 0.0], ["Si", 0.4982, 0.9996, 0.9992], ["Si", 0.6679, 0.3351, 0.0013], ["Si", 0.8242, 0.6632, 0.0005], ["Si", 0.8301, 0.166, 0.0021], ["C", 0.1661, 0.6653, 0.013], ["C", 0.3271, 0.9968, 0.0101], ["C", 0.1677, 0.1671, 0.0141], ["C", 0.3315, 0.5, 0.0146], ["C", 0.4976, 0.8333, 0.0136], ["C", 0.5017, 0.3379, 0.0138], ["C", 0.6636, 0.6705, 0.0141], ["C", 0.8353, 0.001, 0.0139], ["C", 0.6627, 0.166, 0.0143], ["C", 0.8314, 0.5017, 0.0149], ["C", 0.9973, 0.8304, 0.0115], ["C", 0.9963, 0.3331, 0.0145], ["Si", 0.167, 0.6672, 0.0544], ["Si", 0.3313, 0.9986, 0.0533], ["Si", 0.1669, 0.1665, 0.0548], ["Si", 0.3332, 0.5002, 0.0551], ["Si", 0.4995, 0.8332, 0.0546], ["Si", 0.5001, 0.3342, 0.0549], ["Si", 0.6661, 0.6676, 0.055], ["Si", 0.834, 0.9999, 0.0548], ["Si", 0.6657, 0.1664, 0.0551], ["Si", 0.833, 0.5003, 0.0553], ["Si", 0.0002, 0.8329, 0.0538], ["Si", 0.9994, 0.3333, 0.0551], ["C", 0.1667, 0.5, 0.0683], ["C", 0.3333, 0.8333, 0.0683], ["C", 0.1667, 1.0, 0.0683], ["C", 0.3333, 0.3333, 0.0683], ["C", 0.5, 0.6667, 0.0683], ["C", 0.5, 0.1667, 0.0683], ["C", 0.6667, 0.5, 0.0683], ["C", 0.8333, 0.8333, 0.0683], ["C", 0.6667, 1.0, 0.0683], ["C", 0.8333, 0.3333, 0.0683], ["C", 0.0, 0.6667, 0.0683], ["C", 0.0, 0.1667, 0.0683], ["Si", 0.1667, 0.5, 0.1095], ["Si", 0.3333, 0.8333, 0.1095], ["Si", 0.1667, 1.0, 0.1095], ["Si", 0.3333, 0.3333, 0.1095], ["Si", 0.5, 0.6667, 0.1095], ["Si", 0.5, 0.1667, 0.1095], ["Si", 0.6667, 0.5, 0.1095], ["Si", 0.8333, 0.8333, 0.1095], ["Si", 0.6667, 1.0, 0.1095], ["Si", 0.8333, 0.3333, 0.1095], ["Si", 0.0, 0.6667, 0.1095], ["Si", 0.0, 0.1667, 0.1095], ["C", 0.1667, 0.6667, 0.1232], ["C", 0.3333, 0.0, 0.1232], ["C", 0.1667, 0.1667, 0.1232], ["C", 0.3333, 0.5, 0.1232], ["C", 0.5, 0.8333, 0.1232], ["C", 0.5, 0.3333, 0.1232], ["C", 0.6667, 0.6667, 0.1232], ["C", 0.8333, 0.0, 0.1232], ["C", 0.6667, 0.1667, 0.1232], ["C", 0.8333, 0.5, 0.1232], ["C", 0.0, 0.8333, 0.1232], ["C", 0.0, 0.3333, 0.1232], ["Si", 0.1667, 0.6667, 0.1642], ["Si", 0.3333, 0.0, 0.1642], ["Si", 0.1667, 0.1667, 0.1642], ["Si", 0.3333, 0.5, 0.1642], ["Si", 0.5, 0.8333, 0.1642], ["Si", 0.5, 0.3333, 0.1642], ["Si", 0.6667, 0.6667, 0.1642], ["Si", 0.8333, 0.0, 0.1642], ["Si", 0.6667, 0.1667, 0.1642], ["Si", 0.8333, 0.5, 0.1642], ["Si", 0.0, 0.8333, 0.1642], ["Si", 0.0, 0.3333, 0.1642], ["C", 1.0, 0.5, 0.1778], ["C", 0.1667, 0.8333, 0.1778], ["C", 0.0, 0.0, 0.1778], ["C", 0.1667, 0.3333, 0.1778], ["C", 0.3333, 0.6667, 0.1778], ["C", 0.3333, 0.1667, 0.1778], ["C", 0.5, 0.5, 0.1778], ["C", 0.6667, 0.8333, 0.1778], ["C", 0.5, 1.0, 0.1778], ["C", 0.6667, 0.3333, 0.1778], ["C", 0.8333, 0.6667, 0.1778], ["C", 0.8333, 0.1667, 0.1778], ["Si", 1.0, 0.5, 0.219], ["Si", 0.1667, 0.8333, 0.219], ["Si", 0.0, 0.0, 0.219], ["Si", 0.1667, 0.3333, 0.219], ["Si", 0.3333, 0.6667, 0.219], ["Si", 0.3333, 0.1667, 0.219], ["Si", 0.5, 0.5, 0.219], ["Si", 0.6667, 0.8333, 0.219], ["Si", 0.5, 1.0, 0.219], ["Si", 0.6667, 0.3333, 0.219], ["Si", 0.8333, 0.6667, 0.219], ["Si", 0.8333, 0.1667, 0.219], ["C", 0.1667, 0.6667, 0.2327], ["C", 0.3333, 0.0, 0.2327], ["C", 0.1667, 0.1667, 0.2327], ["C", 0.3333, 0.5, 0.2327], ["C", 0.5, 0.8333, 0.2327], ["C", 0.5, 0.3333, 0.2327], ["C", 0.6667, 0.6667, 0.2327], ["C", 0.8333, 0.0, 0.2327], ["C", 0.6667, 0.1667, 0.2327], ["C", 0.8333, 0.5, 0.2327], ["C", 0.0, 0.8333, 0.2327], ["C", 0.0, 0.3333, 0.2327], ["H", 0.1667, 0.6667, 0.256], ["H", 0.3333, 0.0, 0.256], ["H", 0.1667, 0.1667, 0.256], ["H", 0.3333, 0.5, 0.256], ["H", 0.5, 0.8333, 0.256], ["H", 0.5, 0.3333, 0.256], ["H", 0.6667, 0.6667, 0.256], ["H", 0.8333, 0.0, 0.256], ["H", 0.6667, 0.1667, 0.256], ["H", 0.8333, 0.5, 0.256], ["H", 0.0, 0.8333, 0.256], ["H", 0.0, 0.3333, 0.256], ["Ge", 0.7841, 0.8966, 0.7806], ["Mg", 0.8434, 0.1088, 0.8819], ["O", 0.6255, 0.8811, 0.8001], ["O", 0.8489, 0.536, 0.7856], ["Ge", 0.4034, 0.0812, 0.7872], ["Ge", 0.0058, 0.5666, 0.8074], ["O", 0.2708, 0.5544, 0.872], ["O", 0.5157, 0.0034, 0.9638], ["O", 0.6503, 0.8404, 0.6325], ["O", 0.3336, 0.6731, 0.629], ["Ge", 0.4116, 0.5826, 0.9404], ["O", 0.134, 0.5491, 0.7287], ["O", 0.7934, 0.6441, 0.9653], ["O", 0.3179, 0.5049, 0.7749], ["O", 0.834, 0.2039, 0.6331], ["O", 0.0742, 0.9997, 0.8382], ["O", 0.3352, 0.1914, 0.6314], ["O", 0.0176, 0.4292, 0.7844], ["O", 0.2342, 0.1332, 0.9142], ["Mg", 0.3776, 0.986, 0.7045], ["O", 0.5129, 0.17, 0.7553], ["O", 0.175, 0.29, 0.8098], ["O", 0.3436, 0.1115, 0.6785], ["O", 0.2297, 0.1735, 0.7423], ["Ge", 0.7097, 0.4871, 0.9432], ["O", 0.1792, 0.8419, 0.6294], ["O", 0.862, 0.6778, 0.6325], ["Ge", 0.1815, 0.2609, 0.7158], ["Ge", 0.4509, 0.6851, 0.8752], ["Ge", 0.4518, 0.2482, 0.8351], ["Ge", 0.1748, 0.4469, 0.8006], ["O", 0.1094, 0.7383, 0.8984], ["O", 0.9336, 0.3426, 0.6854], ["Ge", 0.9705, 0.3785, 0.7232], ["O", 0.5599, 0.3925, 0.9197], ["Ge", 0.3746, 0.2877, 0.9313], ["O", 0.7505, 0.9313, 0.8584], ["Ge", 0.0218, 0.7952, 0.7085], ["O", 0.6793, 0.3419, 0.9656], ["O", 0.0903, 0.49, 0.9191], ["O", 0.2082, 0.0095, 0.7858], ["O", 0.3204, 0.2528, 0.8565], ["O", 0.6907, 0.0436, 0.9116], ["Mg", 0.1531, 0.381, 0.8934], ["Ge", 0.6894, 0.3293, 0.7656], ["O", 0.8235, 0.7977, 0.8132], ["O", 0.1949, 0.6018, 0.819], ["O", 0.921, 0.4681, 0.8397], ["O", 0.1593, 0.3326, 0.9666], ["Ge", 0.5088, 0.2618, 0.6615], ["O", 0.8382, 0.6952, 0.8664], ["O", 0.3209, 0.4163, 0.9206], ["O", 0.0405, 0.0329, 0.6312], ["O", 0.8042, 0.3309, 0.7381], ["O", 0.5922, 0.7238, 0.6834], ["Ge", 0.2997, 0.5669, 0.7395], ["Ge", 0.0268, 0.7418, 0.651], ["O", 0.9896, 0.7984, 0.7715], ["Ge", 0.0555, 0.0633, 0.9278], ["O", 0.5617, 0.6408, 0.8536], ["O", 0.6207, 0.2069, 0.6811], ["O", 0.3559, 0.2017, 0.9646], ["Ge", 0.1952, 0.5136, 0.6459], ["Ge", 0.9479, 0.7454, 0.8964], ["O", 0.0545, 0.8993, 0.673], ["O", 0.6338, 0.4591, 0.7566], ["O", 0.4441, 0.7427, 0.7402], ["Ge", 0.1795, 0.0854, 0.6587], ["O", 0.032, 0.2575, 0.7323], ["Ge", 0.4815, 0.5505, 0.6691], ["O", 0.9577, 0.9248, 0.7226], ["Ge", 0.035, 0.8793, 0.8084], ["Ge", 0.0653, 0.6243, 0.9347], ["O", 0.6388, 0.3342, 0.6322], ["Ge", 0.093, 0.9866, 0.7525], ["Mg", 0.7432, 0.8824, 0.7128], ["O", 0.4297, 0.2719, 0.7977], ["O", 0.0735, 0.7478, 0.8238], ["Mg", 0.2133, 0.7022, 0.8575], ["O", 0.3983, 0.9124, 0.7784], ["O", 0.9729, 0.021, 0.7799], ["O", 0.4995, 0.518, 0.9649], ["O", 0.436, 0.0743, 0.8263], ["O", 0.7154, 0.7384, 0.7584], ["O", 0.0434, 0.6706, 0.6835], ["O", 0.0163, 0.0079, 0.9641], ["Ge", 0.7514, 0.3142, 0.8355], ["O", 0.4268, 0.8608, 0.6845], ["O", 0.5206, 0.998, 0.6328], ["Mg", 0.4128, 0.3679, 0.7622], ["O", 0.1688, 0.3533, 0.6294], ["O", 0.9973, 0.1829, 0.9176], ["O", 0.6681, 0.8552, 0.9643], ["O", 0.5064, 0.4061, 0.6808], ["O", 0.3332, 0.6554, 0.9637], ["O", 0.0386, 0.5246, 0.6327], ["Mg", 0.996, 0.3215, 0.9464], ["Ge", 0.8086, 0.6381, 0.7592], ["O", 0.8708, 0.5763, 0.9199], ["O", 0.8209, 0.1608, 0.9662], ["O", 0.9818, 0.492, 0.9659], ["O", 0.7081, 0.9712, 0.7499], ["O", 0.1355, 0.7806, 0.9597], ["O", 0.6239, 0.3627, 0.8486], ["O", 0.3402, 0.4357, 0.7242], ["O", 0.1864, 0.9066, 0.7278], ["O", 0.7013, 0.2517, 0.7988], ["O", 0.5072, 0.7065, 0.913], ["Ge", 0.7454, 0.7742, 0.8492], ["O", 0.8739, 0.6391, 0.7242], ["Ge", 0.1435, 0.1872, 0.8416], ["Ge", 0.6675, 0.0072, 0.9468], ["Ge", 0.5328, 0.881, 0.7665], ["O", 0.144, 0.2013, 0.6804], ["O", 0.431, 0.8281, 0.8617], ["O", 0.495, 0.5241, 0.6315], ["Mg", 0.5947, 0.9749, 0.8401], ["Ge", 0.7765, 0.1996, 0.6694], ["O", 0.2967, 0.5195, 0.6764], ["Ge", 0.5592, 0.8863, 0.6601], ["O", 0.0439, 0.231, 0.864], ["O", 0.9478, 0.8967, 0.9098], ["O", 0.7268, 0.0192, 0.6804], ["O", 0.7354, 0.1684, 0.854]]}, "structure_after_r2scan": {"lattice_angstrom": [[9.228, 5.328, 0.0], [-9.228, 5.328, 0.0], [0.0, 0.0, 45.992]], "sites_fractional": [["Si", 0.0052, 0.5009, 0.595], ["Si", 0.1706, 0.8351, 0.5933], ["Si", 0.0062, 0.0014, 0.5964], ["Si", 0.1668, 0.3347, 0.5944], ["Si", 0.3345, 0.6683, 0.5935], ["Si", 0.334, 0.169, 0.595], ["Si", 0.4989, 0.5023, 0.5965], ["Si", 0.6631, 0.8326, 0.5975], ["Si", 0.503, 0.9987, 0.5961], ["Si", 0.6597, 0.3294, 0.5966], ["Si", 0.8384, 0.6657, 0.5964], ["Si", 0.832, 0.1706, 0.5974], ["C", 0.1675, 0.6672, 0.5806], ["C", 0.3374, 0.0029, 0.5823], ["C", 0.168, 0.1686, 0.5818], ["C", 0.3341, 0.5011, 0.5812], ["C", 0.5009, 0.8337, 0.5815], ["C", 0.4989, 0.3359, 0.5821], ["C", 0.6701, 0.6682, 0.584], ["C", 0.8345, 0.0014, 0.585], ["C", 0.6661, 0.1668, 0.5824], ["C", 0.8331, 0.4961, 0.5834], ["C", 0.0013, 0.8334, 0.5816], ["C", 0.9991, 0.3329, 0.582], ["Si", 0.1665, 0.6664, 0.5403], ["Si", 0.3346, 0.0008, 0.541], ["Si", 0.167, 0.1671, 0.5409], ["Si", 0.3337, 0.4999, 0.5407], ["Si", 0.5003, 0.8335, 0.5409], ["Si", 0.4996, 0.3338, 0.5412], ["Si", 0.6675, 0.6672, 0.5419], ["Si", 0.8333, 0.0001, 0.5423], ["Si", 0.6666, 0.1666, 0.5414], ["Si", 0.8331, 0.4987, 0.5416], ["Si", 0.9996, 0.8332, 0.541], ["Si", 0.9991, 0.333, 0.541], ["C", 0.1667, 0.5, 0.5275], ["C", 0.3333, 0.8333, 0.5275], ["C", 0.1667, 1.0, 0.5275], ["C", 0.3333, 0.3333, 0.5275], ["C", 0.5, 0.6667, 0.5275], ["C", 0.5, 0.1667, 0.5275], ["C", 0.6667, 0.5, 0.5275], ["C", 0.8333, 0.8333, 0.5275], ["C", 0.6667, 1.0, 0.5275], ["C", 0.8333, 0.3333, 0.5275], ["C", 0.0, 0.6667, 0.5275], ["C", 0.0, 0.1667, 0.5275], ["Si", 0.1667, 0.5, 0.4864], ["Si", 0.3333, 0.8333, 0.4864], ["Si", 0.1667, 1.0, 0.4864], ["Si", 0.3333, 0.3333, 0.4864], ["Si", 0.5, 0.6667, 0.4864], ["Si", 0.5, 0.1667, 0.4864], ["Si", 0.6667, 0.5, 0.4864], ["Si", 0.8333, 0.8333, 0.4864], ["Si", 0.6667, 1.0, 0.4864], ["Si", 0.8333, 0.3333, 0.4864], ["Si", 0.0, 0.6667, 0.4864], ["Si", 0.0, 0.1667, 0.4864], ["C", 0.1667, 0.6667, 0.4726], ["C", 0.3333, 0.0, 0.4726], ["C", 0.1667, 0.1667, 0.4726], ["C", 0.3333, 0.5, 0.4726], ["C", 0.5, 0.8333, 0.4726], ["C", 0.5, 0.3333, 0.4726], ["C", 0.6667, 0.6667, 0.4726], ["C", 0.8333, 0.0, 0.4726], ["C", 0.6667, 0.1667, 0.4726], ["C", 0.8333, 0.5, 0.4726], ["C", 0.0, 0.8333, 0.4726], ["C", 0.0, 0.3333, 0.4726], ["Si", 0.1667, 0.6667, 0.4316], ["Si", 0.3333, 0.0, 0.4316], ["Si", 0.1667, 0.1667, 0.4316], ["Si", 0.3333, 0.5, 0.4316], ["Si", 0.5, 0.8333, 0.4316], ["Si", 0.5, 0.3333, 0.4316], ["Si", 0.6667, 0.6667, 0.4316], ["Si", 0.8333, 0.0, 0.4316], ["Si", 0.6667, 0.1667, 0.4316], ["Si", 0.8333, 0.5, 0.4316], ["Si", 0.0, 0.8333, 0.4316], ["Si", 0.0, 0.3333, 0.4316], ["C", 1.0, 0.5, 0.418], ["C", 0.1667, 0.8333, 0.418], ["C", 0.0, 0.0, 0.418], ["C", 0.1667, 0.3333, 0.418], ["C", 0.3333, 0.6667, 0.418], ["C", 0.3333, 0.1667, 0.418], ["C", 0.5, 0.5, 0.418], ["C", 0.6667, 0.8333, 0.418], ["C", 0.5, 1.0, 0.418], ["C", 0.6667, 0.3333, 0.418], ["C", 0.8333, 0.6667, 0.418], ["C", 0.8333, 0.1667, 0.418], ["Si", 1.0, 0.5, 0.3769], ["Si", 0.1667, 0.8333, 0.3769], ["Si", 0.0, 0.0, 0.3769], ["Si", 0.1667, 0.3333, 0.3769], ["Si", 0.3333, 0.6667, 0.3769], ["Si", 0.3333, 0.1667, 0.3769], ["Si", 0.5, 0.5, 0.3769], ["Si", 0.6667, 0.8333, 0.3769], ["Si", 0.5, 1.0, 0.3769], ["Si", 0.6667, 0.3333, 0.3769], ["Si", 0.8333, 0.6667, 0.3769], ["Si", 0.8333, 0.1667, 0.3769], ["C", 0.1667, 0.6667, 0.3632], ["C", 0.3333, 0.0, 0.3632], ["C", 0.1667, 0.1667, 0.3632], ["C", 0.3333, 0.5, 0.3632], ["C", 0.5, 0.8333, 0.3632], ["C", 0.5, 0.3333, 0.3632], ["C", 0.6667, 0.6667, 0.3632], ["C", 0.8333, 0.0, 0.3632], ["C", 0.6667, 0.1667, 0.3632], ["C", 0.8333, 0.5, 0.3632], ["C", 0.0, 0.8333, 0.3632], ["C", 0.0, 0.3333, 0.3632], ["H", 0.1667, 0.6667, 0.3399], ["H", 0.3333, 0.0, 0.3399], ["H", 0.1667, 0.1667, 0.3399], ["H", 0.3333, 0.5, 0.3399], ["H", 0.5, 0.8333, 0.3399], ["H", 0.5, 0.3333, 0.3399], ["H", 0.6667, 0.6667, 0.3399], ["H", 0.8333, 0.0, 0.3399], ["H", 0.6667, 0.1667, 0.3399], ["H", 0.8333, 0.5, 0.3399], ["H", 0.0, 0.8333, 0.3399], ["H", 0.0, 0.3333, 0.3399], ["Si", 0.9977, 0.4985, 0.001], ["Si", 0.1638, 0.8255, 0.9984], ["Si", 0.002, 0.0003, 0.9995], ["Si", 0.1687, 0.3351, 0.0013], ["Si", 0.3307, 0.6652, 0.0009], ["Si", 0.3346, 0.1685, 0.0002], ["Si", 0.4941, 0.5011, 0.9997], ["Si", 0.6665, 0.8347, 0.9999], ["Si", 0.5003, 0.999, 0.9994], ["Si", 0.6673, 0.3314, 0.0015], ["Si", 0.8225, 0.6579, 0.999], ["Si", 0.8311, 0.1641, 0.0015], ["C", 0.1649, 0.664, 0.0142], ["C", 0.331, 0.9973, 0.0119], ["C", 0.1673, 0.1665, 0.0138], ["C", 0.3321, 0.5012, 0.0148], ["C", 0.4981, 0.832, 0.0135], ["C", 0.5007, 0.3357, 0.0134], ["C", 0.6628, 0.6665, 0.0132], ["C", 0.8347, 0.9991, 0.0139], ["C", 0.6648, 0.1643, 0.0144], ["C", 0.8326, 0.4992, 0.0143], ["C", 0.9962, 0.8283, 0.0114], ["C", 0.9981, 0.3315, 0.0137], ["Si", 0.1663, 0.6663, 0.0549], ["Si", 0.3328, 0.9991, 0.054], ["Si", 0.1667, 0.1665, 0.0547], ["Si", 0.3335, 0.5005, 0.0552], ["Si", 0.4995, 0.8329, 0.0546], ["Si", 0.5001, 0.3342, 0.0546], ["Si", 0.6658, 0.6668, 0.0544], ["Si", 0.8337, 0.9996, 0.0547], ["Si", 0.666, 0.166, 0.0551], ["Si", 0.8334, 0.5003, 0.055], ["Si", 0.9991, 0.8319, 0.0538], ["Si", 0.9994, 0.3329, 0.0549], ["C", 0.1667, 0.5, 0.0683], ["C", 0.3333, 0.8333, 0.0683], ["C", 0.1667, 1.0, 0.0683], ["C", 0.3333, 0.3333, 0.0683], ["C", 0.5, 0.6667, 0.0683], ["C", 0.5, 0.1667, 0.0683], ["C", 0.6667, 0.5, 0.0683], ["C", 0.8333, 0.8333, 0.0683], ["C", 0.6667, 1.0, 0.0683], ["C", 0.8333, 0.3333, 0.0683], ["C", 0.0, 0.6667, 0.0683], ["C", 0.0, 0.1667, 0.0683], ["Si", 0.1667, 0.5, 0.1095], ["Si", 0.3333, 0.8333, 0.1095], ["Si", 0.1667, 1.0, 0.1095], ["Si", 0.3333, 0.3333, 0.1095], ["Si", 0.5, 0.6667, 0.1095], ["Si", 0.5, 0.1667, 0.1095], ["Si", 0.6667, 0.5, 0.1095], ["Si", 0.8333, 0.8333, 0.1095], ["Si", 0.6667, 1.0, 0.1095], ["Si", 0.8333, 0.3333, 0.1095], ["Si", 0.0, 0.6667, 0.1095], ["Si", 0.0, 0.1667, 0.1095], ["C", 0.1667, 0.6667, 0.1232], ["C", 0.3333, 0.0, 0.1232], ["C", 0.1667, 0.1667, 0.1232], ["C", 0.3333, 0.5, 0.1232], ["C", 0.5, 0.8333, 0.1232], ["C", 0.5, 0.3333, 0.1232], ["C", 0.6667, 0.6667, 0.1232], ["C", 0.8333, 0.0, 0.1232], ["C", 0.6667, 0.1667, 0.1232], ["C", 0.8333, 0.5, 0.1232], ["C", 0.0, 0.8333, 0.1232], ["C", 0.0, 0.3333, 0.1232], ["Si", 0.1667, 0.6667, 0.1642], ["Si", 0.3333, 0.0, 0.1642], ["Si", 0.1667, 0.1667, 0.1642], ["Si", 0.3333, 0.5, 0.1642], ["Si", 0.5, 0.8333, 0.1642], ["Si", 0.5, 0.3333, 0.1642], ["Si", 0.6667, 0.6667, 0.1642], ["Si", 0.8333, 0.0, 0.1642], ["Si", 0.6667, 0.1667, 0.1642], ["Si", 0.8333, 0.5, 0.1642], ["Si", 0.0, 0.8333, 0.1642], ["Si", 0.0, 0.3333, 0.1642], ["C", 1.0, 0.5, 0.1778], ["C", 0.1667, 0.8333, 0.1778], ["C", 0.0, 0.0, 0.1778], ["C", 0.1667, 0.3333, 0.1778], ["C", 0.3333, 0.6667, 0.1778], ["C", 0.3333, 0.1667, 0.1778], ["C", 0.5, 0.5, 0.1778], ["C", 0.6667, 0.8333, 0.1778], ["C", 0.5, 1.0, 0.1778], ["C", 0.6667, 0.3333, 0.1778], ["C", 0.8333, 0.6667, 0.1778], ["C", 0.8333, 0.1667, 0.1778], ["Si", 1.0, 0.5, 0.219], ["Si", 0.1667, 0.8333, 0.219], ["Si", 0.0, 0.0, 0.219], ["Si", 0.1667, 0.3333, 0.219], ["Si", 0.3333, 0.6667, 0.219], ["Si", 0.3333, 0.1667, 0.219], ["Si", 0.5, 0.5, 0.219], ["Si", 0.6667, 0.8333, 0.219], ["Si", 0.5, 1.0, 0.219], ["Si", 0.6667, 0.3333, 0.219], ["Si", 0.8333, 0.6667, 0.219], ["Si", 0.8333, 0.1667, 0.219], ["C", 0.1667, 0.6667, 0.2327], ["C", 0.3333, 0.0, 0.2327], ["C", 0.1667, 0.1667, 0.2327], ["C", 0.3333, 0.5, 0.2327], ["C", 0.5, 0.8333, 0.2327], ["C", 0.5, 0.3333, 0.2327], ["C", 0.6667, 0.6667, 0.2327], ["C", 0.8333, 0.0, 0.2327], ["C", 0.6667, 0.1667, 0.2327], ["C", 0.8333, 0.5, 0.2327], ["C", 0.0, 0.8333, 0.2327], ["C", 0.0, 0.3333, 0.2327], ["H", 0.1667, 0.6667, 0.256], ["H", 0.3333, 0.0, 0.256], ["H", 0.1667, 0.1667, 0.256], ["H", 0.3333, 0.5, 0.256], ["H", 0.5, 0.8333, 0.256], ["H", 0.5, 0.3333, 0.256], ["H", 0.6667, 0.6667, 0.256], ["H", 0.8333, 0.0, 0.256], ["H", 0.6667, 0.1667, 0.256], ["H", 0.8333, 0.5, 0.256], ["H", 0.0, 0.8333, 0.256], ["H", 0.0, 0.3333, 0.256], ["Ge", 0.7674, 0.8138, 0.78], ["Mg", 0.8292, 0.0556, 0.8804], ["O", 0.6118, 0.8048, 0.7987], ["O", 0.8309, 0.4573, 0.7812], ["Ge", 0.3822, 0.0062, 0.7851], ["Ge", 0.9846, 0.4842, 0.8029], ["O", 0.264, 0.4854, 0.8666], ["O", 0.5193, 0.0018, 0.9639], ["O", 0.6362, 0.8237, 0.6327], ["O", 0.3298, 0.666, 0.6294], ["Ge", 0.3365, 0.5136, 0.9406], ["O", 0.1195, 0.4902, 0.7295], ["O", 0.7857, 0.6254, 0.964], ["O", 0.3001, 0.4287, 0.7717], ["O", 0.8315, 0.193, 0.6325], ["O", 0.072, 0.9277, 0.8356], ["O", 0.3316, 0.1677, 0.6314], ["O", 0.9894, 0.3407, 0.779], ["O", 0.2216, 0.0799, 0.9139], ["Mg", 0.3727, 0.9572, 0.7077], ["O", 0.4807, 0.0838, 0.7502], ["O", 0.1464, 0.2015, 0.8048], ["O", 0.3359, 0.0681, 0.6772], ["O", 0.2093, 0.1097, 0.7415], ["Ge", 0.693, 0.463, 0.9423], ["O", 0.1767, 0.8333, 0.629], ["O", 0.8619, 0.6584, 0.6317], ["Ge", 0.162, 0.1963, 0.7147], ["Ge", 0.4404, 0.6174, 0.8767], ["Ge", 0.4291, 0.1788, 0.8316], ["Ge", 0.1468, 0.3563, 0.7947], ["O", 0.1072, 0.7056, 0.9088], ["O", 0.9349, 0.3129, 0.6859], ["Ge", 0.9574, 0.3202, 0.7245], ["O", 0.5445, 0.3436, 0.9198], ["Ge", 0.3638, 0.2395, 0.93], ["O", 0.7543, 0.8753, 0.8577], ["Ge", 0.0089, 0.741, 0.7065], ["O", 0.679, 0.3293, 0.9662], ["O", 0.1656, 0.5004, 0.9238], ["O", 0.1884, 0.9323, 0.7836], ["O", 0.3015, 0.1939, 0.8524], ["O", 0.6906, 0.0228, 0.9114], ["Mg", 0.1577, 0.3086, 0.8877], ["Ge", 0.6585, 0.2442, 0.7606], ["O", 0.8142, 0.7273, 0.8143], ["O", 0.1699, 0.5116, 0.8129], ["O", 0.897, 0.3837, 0.8342], ["O", 0.1782, 0.3526, 0.9662], ["Ge", 0.4975, 0.227, 0.6596], ["O", 0.8825, 0.6785, 0.8666], ["O", 0.3022, 0.3562, 0.9186], ["O", 0.035, 0.0068, 0.631], ["O", 0.7781, 0.2452, 0.7348], ["O", 0.6061, 0.6773, 0.6859], ["Ge", 0.2859, 0.5022, 0.737], ["Ge", 0.0262, 0.6998, 0.6488], ["O", 0.9668, 0.7262, 0.7699], ["Ge", 0.0456, 0.0272, 0.9273], ["O", 0.5733, 0.5823, 0.8603], ["O", 0.6183, 0.1853, 0.6796], ["O", 0.3414, 0.1746, 0.9651], ["Ge", 0.1993, 0.507, 0.6473], ["Ge", 0.9416, 0.7, 0.9027], ["O", 0.0421, 0.8526, 0.6722], ["O", 0.6142, 0.3795, 0.7515], ["O", 0.4269, 0.6767, 0.7386], ["Ge", 0.1709, 0.0366, 0.6575], ["O", 0.0111, 0.191, 0.7306], ["Ge", 0.4826, 0.521, 0.6695], ["O", 0.9376, 0.8605, 0.7219], ["Ge", 0.0179, 0.7974, 0.8073], ["Ge", 0.1434, 0.6416, 0.9426], ["O", 0.6337, 0.3173, 0.6316], ["Ge", 0.0728, 0.9203, 0.7518], ["Mg", 0.7413, 0.8486, 0.7078], ["O", 0.4126, 0.1991, 0.7935], ["O", 0.0643, 0.667, 0.8195], ["Mg", 0.227, 0.6359, 0.8467], ["O", 0.391, 0.8428, 0.7792], ["O", 0.9514, 0.9488, 0.7784], ["O", 0.4756, 0.5024, 0.964], ["O", 0.4056, 0.0029, 0.8244], ["O", 0.6868, 0.647, 0.7613], ["O", 0.0482, 0.6313, 0.6814], ["O", 0.0123, 0.0091, 0.9644], ["Ge", 0.7241, 0.2356, 0.8307], ["O", 0.4256, 0.8374, 0.6844], ["O", 0.5121, 0.9941, 0.6318], ["Mg", 0.397, 0.3017, 0.7591], ["O", 0.1632, 0.3466, 0.6299], ["O", 0.9994, 0.1578, 0.9159], ["O", 0.6709, 0.8523, 0.9644], ["O", 0.4904, 0.3654, 0.6793], ["O", 0.3166, 0.6547, 0.9642], ["O", 0.039, 0.5235, 0.632], ["Mg", 0.0034, 0.3095, 0.9441], ["Ge", 0.7906, 0.5617, 0.756], ["O", 0.8244, 0.5241, 0.9155], ["O", 0.8264, 0.1592, 0.9652], ["O", 0.0006, 0.4955, 0.9646], ["O", 0.6942, 0.8934, 0.7485], ["O", 0.161, 0.7961, 0.9631], ["O", 0.6043, 0.2933, 0.8435], ["O", 0.321, 0.3706, 0.721], ["O", 0.1698, 0.8491, 0.727], ["O", 0.6668, 0.1674, 0.7942], ["O", 0.463, 0.6437, 0.9146], ["Ge", 0.753, 0.7164, 0.852], ["O", 0.8643, 0.5762, 0.7213], ["Ge", 0.1216, 0.1092, 0.8378], ["Ge", 0.6688, 0.0005, 0.9471], ["Ge", 0.5216, 0.81, 0.7652], ["O", 0.1302, 0.1502, 0.6789], ["O", 0.4298, 0.7573, 0.858], ["O", 0.4887, 0.5065, 0.6314], ["Mg", 0.5974, 0.897, 0.8377], ["Ge", 0.776, 0.182, 0.6689], ["O", 0.3018, 0.5066, 0.677], ["Ge", 0.5499, 0.886, 0.6574], ["O", 0.0272, 0.1572, 0.8606], ["O", 0.9318, 0.8541, 0.913], ["O", 0.7206, 0.9987, 0.6784], ["O", 0.7154, 0.0951, 0.8498]]}, "definitions": "The barrier for holes is the channel's valence edge less the insulator's, and that for electrons is the insulator's conduction edge less the channel's. By our own rule, the glass's valence edge passes over one filled level for every 20 anions, which in oxides usually puts it 0.2 to 0.7 eV under the highest, and with nitrogen can put it further. Its conduction edge passes over up to as many empty levels that are spread over fewer than ten atoms.", "run_times": ["r²SCAN and HSE06 on the channel's crystal (8 atoms): 8 s on 16 vCPUs (Intel Xeon).", "melt, quench and vibrations of the glass with PET-MAD, 6 runs (112 atoms): 919 to 2,977 s each on 4 vCPUs (AMD EPYC, Intel Xeon).", "r²SCAN relaxation of the glass in the DFT code, 6 runs (112 atoms): 230 to 579 s each on 16 vCPUs (AMD EPYC, Intel Xeon).", "levels of the glass in the DFT code, once with HSE06 and twice with dielectric-dependent PBE0, 6 runs (112 atoms): 541 to 1,096 s each on 16 vCPUs (Intel Xeon).", "melt and quench of the insulator on the channel with PET-MAD, 10 runs (292 atoms): 1,244 to 2,317 s each on 16 vCPUs (AMD EPYC).", "r²SCAN relaxation of the stack in the DFT code, 10 runs (388 atoms): 283 to 637 s each on 16 vCPUs (AMD EPYC, Intel Xeon)."]}